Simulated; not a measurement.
{"material": "amorphous SiO₂/largely crystalline HfO₂ with an oxide layer of 50% In and 50% Mo", "family": "dipole layers between amorphous silica and largely crystalline hafnia", "design": {"dopant": "Mo", "codopant": "In", "share": 50}, "added_cations_1e14_per_cm2": {"In": 3.63, "Mo": 3.63}, "method": "Learned potentials made this structure. NEP89 quenched the two films, and PET-MAD relaxed them, and then, with every mass set to 25 u, melted the middle of the stack at 5000 K, held it at 3200 K for 4.5 ps, cooled it to 1400 K in 9 ps and then to 100 K, and relaxed it. r²SCAN at 500 eV (PAW, Γ point, dipole correction) then relaxed it for up to 12 steps, towards 0.12 eV/Å. Atoms tagged 0 stayed where the potentials put them, and those tagged 2 moved as one body. The undoped stacks' and crystalline oxides' values were calculated beforehand in the DFT code, with the same PAW files. A threshold shift is the vacuum step of a blank, which is the same stack with a layer of HfO₂, less this stack's.", "check_against_measurements": "This method missed its check: for six elements, differences between mean shifts were 0.32 V off, where 0.25 was allowed and predicting no change gives 0.44. That supports a large change's direction, and not its size. The other quantities are unchecked. No measured shift was compared for In. No measured shift was compared for Mo.", "limits": "There is no silicon channel, gate metal or fixed charge, and the layer was put at the interface by hand. The potentials have no explicit long-range electrostatics. PET-MAD's energies favour large dipoles more than r²SCAN's do, so it probably exaggerates differences between layers. The slab's free faces can set its gap. The melt's height is fixed by an assumed volume for each oxide, which the added thickness mostly repeats.", "note": "This is one small glass. Its step scatters from glass to glass by 0.6 to 1.2 V, depending on the layer, so only the mean of many is a prediction. A state's shares are as the DFT code divides it among the atoms, and another division would give other shares.", "zero_of_the_shifts": "The blank only adds HfO₂ to HfO₂, which should shift nothing, yet its vacuum step lies 0.26 ± 0.05 V from that of the stack with no layer, for an unknown cause. So the zero of these shifts is unsure by about that much, and those from the blank were mostly more negative than the measured ones. This layer's mean shift is negative from the blank and positive from the stack with no layer, so the calculation doesn't show which way it moves a threshold.", "threshold_shift_of_all_cells_V": {"mean": -0.236, "standard_error": 0.079, "cells": 126, "mean_from_the_stack_with_no_layer": 0.022}, "r2SCAN": {"vacuum_step_hafnia_less_silica_eV": -0.803, "slab_gap_eV": 1.807, "highest_filled_state_shares": {"O": 0.95, "Si": 0.0, "Hf": 0.05, "In": 0.0, "Mo": 0.0}, "lowest_empty_state_shares": {"O": 0.35, "Si": 0.0, "Hf": 0.03, "In": 0.02, "Mo": 0.59}, "threshold_shift_V": -0.563, "largest_force_left_eV_per_angstrom": 0.103, "dopants": {"In": {"effective_coordination_number": 4.32, "oxygen_bond_angstrom": 2.097, "share_of_its_oxygens_on_Si": 0.65, "share_of_its_oxygens_on_Hf": 0.41}, "Mo": {"effective_coordination_number": 4.25, "oxygen_bond_angstrom": 1.808, "share_of_its_oxygens_on_Si": 0.16, "share_of_its_oxygens_on_Hf": 0.63}}, "Si_O_Si_bridges": 40, "oxygens_on_one_Si": 16, "O_O_bonds": 0}, "structure_from_the_learned_potentials": {"cell_angstrom": [10.5, 10.5, 30.0], "elements": "O O O O O Si Si O Si Si Si Si O O O O O O Si O O O Si O Si Si O Si Si O O O O O O Si O O O O Si O O O O Si Si Si O O O Si Si Si O O O O O O O Si O O O Si O O Si Si O O Hf O O O Hf Hf O O O O Hf O O Hf O O Hf O Hf O O O Hf O O O O O Hf Hf O O O O O O O Hf O O O O O O O Hf Hf Hf Hf O O O O O Hf O O Hf Hf O O Hf Hf O O Hf Hf O Hf Hf O O O O In O O O O O O In O O O O Mo O O O O Mo In O Mo In O Mo", "tags": "00011101110100101100001110110011101000110001010010101100001001111000111112211211212111211122221112222112222221121112112221112222221211211211122111111111111111111111111111", "positions_angstrom": [[0.65, 7.372, 8.756], [7.923, 1.244, 8.985], [8.606, 9.774, 5.972], [5.98, 9.059, 10.749], [0.183, 6.061, 12.605], [8.188, 6.558, 10.072], [7.054, 9.508, 6.414], [7.17, 6.843, 11.342], [8.494, 2.698, 9.301], [4.934, 5.285, 12.691], [3.577, 5.791, 7.347], [0.995, 6.553, 13.939], [9.646, 9.429, 8.279], [1.666, 3.479, 5.42], [9.07, 7.885, 10.244], [0.365, 2.667, 7.518], [10.097, 3.529, 12.285], [5.381, 8.832, 19.763], [6.63, 6.561, 7.15], [2.725, 1.775, 7.041], [2.504, 6.864, 6.748], [7.392, 6.573, 8.594], [3.71, 0.143, 13.155], [1.122, 1.497, 11.554], [6.785, 3.189, 11.912], [6.426, 0.661, 8.722], [1.017, 5.458, 15.163], [10.496, 4.908, 11.489], [10.016, 9.482, 6.711], [9.395, 3.806, 5.647], [9.951, 2.105, 9.821], [9.281, 5.356, 10.434], [5.229, 6.903, 13.092], [0.58, 0.2, 6.528], [5.341, 0.851, 9.915], [1.262, 1.297, 7.531], [8.175, 3.65, 7.96], [7.003, 2.709, 5.721], [7.615, 3.328, 10.517], [3.39, 2.991, 9.961], [0.353, 3.848, 6.371], [1.536, 0.612, 8.96], [5.041, 6.431, 7.438], [3.567, 0.884, 11.738], [3.737, 4.37, 6.601], [10.246, 7.587, 19.736], [5.783, 1.675, 6.03], [3.136, 2.977, 6.036], [5.258, 2.763, 11.639], [4.432, 2.27, 5.303], [2.513, 6.866, 13.516], [7.929, 3.869, 6.373], [2.964, 4.591, 10.201], [0.501, 0.876, 10.215], [6.676, 9.743, 7.987], [6.801, 7.912, 6.245], [5.627, 1.62, 7.664], [6.175, 0.134, 5.588], [9.933, 0.959, 13.385], [0.434, 5.36, 6.988], [0.163, 8.031, 6.295], [10.268, 8.592, 9.485], [0.199, 9.777, 10.542], [6.458, 4.654, 12.554], [8.062, 5.823, 18.931], [0.928, 6.899, 7.201], [2.892, 5.455, 8.778], [7.207, 5.324, 6.263], [4.345, 1.863, 10.704], [0.387, 2.201, 12.822], [1.421, 4.652, 10.734], [4.021, 5.222, 11.301], [7.974, 0.808, 14.273], [1.414, 0.107, 22.684], [10.158, 8.212, 24.694], [4.81, 3.509, 18.876], [4.841, 0.492, 16.442], [3.161, 1.523, 23.168], [7.151, 8.625, 17.528], [8.373, 3.049, 19.745], [6.662, 0.154, 24.639], [1.015, 8.592, 19.939], [10.159, 6.772, 23.171], [0.256, 0.116, 18.525], [1.732, 10.234, 16.152], [6.883, 7.436, 19.132], [4.91, 7.886, 22.881], [3.228, 9.256, 21.084], [10.004, 2.063, 19.257], [10.018, 3.261, 17.482], [4.91, 9.36, 24.269], [8.421, 5.358, 22.685], [3.16, 0.154, 24.641], [8.407, 7.884, 22.883], [4.825, 5.085, 20.502], [10.454, 1.187, 20.989], [7.504, 9.369, 13.081], [6.656, 8.212, 24.697], [4.91, 2.638, 22.877], [6.662, 5.403, 24.64], [4.911, 4.109, 24.268], [1.301, 5.228, 20.582], [6.375, 1.263, 20.924], [10.163, 5.403, 24.644], [3.161, 5.404, 24.642], [3.161, 8.214, 24.695], [8.422, 0.106, 22.685], [1.413, 5.356, 22.685], [10.163, 0.152, 24.642], [8.725, 9.75, 17.573], [6.705, 6.505, 21.049], [8.411, 2.635, 22.882], [4.347, 9.173, 16.042], [4.956, 6.447, 19.022], [7.064, 3.398, 17.356], [1.41, 7.885, 22.884], [2.356, 4.626, 17.627], [1.62, 0.05, 20.6], [3.159, 6.774, 23.17], [6.658, 6.774, 23.171], [1.411, 9.359, 24.27], [3.584, 2.352, 16.675], [8.875, 8.385, 19.421], [2.934, 4.146, 20.209], [4.915, 0.111, 22.684], [10.162, 2.962, 24.692], [8.411, 9.358, 24.27], [6.659, 2.964, 24.694], [1.413, 2.635, 22.88], [1.413, 4.108, 24.269], [6.591, 2.325, 19.212], [3.163, 2.963, 24.694], [8.283, 0.989, 18.468], [3.54, 7.966, 19.556], [6.66, 1.525, 23.169], [10.083, 6.612, 21.063], [1.711, 2.198, 18.887], [8.414, 4.108, 24.269], [4.778, 0.115, 20.524], [8.583, 2.688, 15.11], [8.284, 4.868, 20.619], [10.162, 1.522, 23.168], [4.912, 5.359, 22.683], [3.177, 1.314, 21.004], [0.446, 6.324, 18.863], [4.843, 9.435, 13.113], [0.207, 6.356, 16.762], [10.4, 3.942, 20.446], [9.203, 10.263, 15.642], [0.249, 7.851, 14.595], [1.414, 2.51, 14.0], [10.415, 8.412, 17.286], [2.431, 7.83, 17.728], [0.447, 9.876, 14.39], [6.436, 3.948, 20.685], [3.11, 6.551, 20.954], [4.13, 1.145, 14.395], [2.383, 9.803, 13.562], [3.049, 3.231, 18.298], [4.222, 4.61, 13.966], [8.812, 5.444, 16.183], [5.247, 0.856, 18.478], [2.86, 10.098, 18.787], [1.504, 9.426, 17.67], [3.215, 3.044, 14.644], [7.377, 2.032, 12.848], [8.588, 3.724, 16.531], [3.752, 8.1, 14.431], [6.593, 0.705, 15.688], [6.354, 8.328, 12.196]]}, "structure_after_r2SCAN": {"cell_angstrom": [10.5, 10.5, 30.0], "elements": "O O O O O Si Si O Si Si Si Si O O O O O O Si O O O Si O Si Si O Si Si O O O O O O Si O O O O Si O O O O Si Si Si O O O Si Si Si O O O O O O O Si O O O Si O O Si Si O O Hf O O O Hf Hf O O O O Hf O O Hf O O Hf O Hf O O O Hf O O O O O Hf Hf O O O O O O O Hf O O O O O O O Hf Hf Hf Hf O O O O O Hf O O Hf Hf O O Hf Hf O O Hf Hf O Hf Hf O O O O In O O O O O O In O O O O Mo O O O O Mo In O Mo In O Mo", "tags": "00011101110100101100001110110011101000110001010010101100001001111000111112211211212111211122221112222112222221121112112221112222221211211211122111111111111111111111111111", "positions_angstrom": [[0.65, 7.372, 8.756], [7.923, 1.244, 8.985], [8.606, 9.774, 5.972], [5.853, 8.853, 10.545], [0.052, 6.021, 12.361], [8.193, 6.501, 10.035], [7.054, 9.508, 6.414], [7.168, 6.727, 11.3], [8.461, 2.708, 9.296], [4.849, 5.181, 12.624], [3.577, 5.791, 7.347], [0.966, 6.432, 13.638], [9.646, 9.429, 8.279], [1.666, 3.479, 5.42], [9.084, 7.823, 10.247], [0.365, 2.667, 7.518], [9.98, 3.48, 12.203], [5.121, 8.613, 19.352], [6.63, 6.561, 7.15], [2.725, 1.775, 7.041], [2.504, 6.864, 6.748], [7.392, 6.573, 8.594], [3.553, 0.008, 12.898], [1.098, 1.523, 11.528], [6.65, 3.102, 11.825], [6.426, 0.661, 8.722], [1.053, 5.301, 14.816], [10.428, 4.796, 11.336], [10.016, 9.482, 6.711], [9.395, 3.806, 5.647], [9.926, 2.117, 9.81], [9.25, 5.241, 10.252], [5.159, 6.8, 12.975], [0.58, 0.2, 6.528], [5.37, 0.82, 9.916], [1.262, 1.297, 7.531], [8.175, 3.65, 7.96], [7.003, 2.709, 5.721], [7.483, 3.325, 10.444], [3.358, 2.934, 9.816], [0.353, 3.848, 6.371], [1.536, 0.612, 8.96], [5.041, 6.431, 7.438], [3.438, 0.743, 11.479], [3.737, 4.37, 6.601], [9.985, 7.362, 19.331], [5.783, 1.675, 6.03], [3.136, 2.977, 6.036], [5.094, 2.704, 11.616], [4.432, 2.27, 5.303], [2.441, 6.766, 13.105], [7.929, 3.869, 6.373], [2.926, 4.514, 10.13], [0.478, 0.878, 10.198], [6.676, 9.743, 7.987], [6.801, 7.912, 6.245], [5.627, 1.62, 7.664], [6.175, 0.134, 5.588], [9.764, 0.837, 13.14], [0.434, 5.36, 6.988], [0.163, 8.031, 6.295], [10.256, 8.578, 9.487], [0.166, 9.78, 10.535], [6.367, 4.54, 12.533], [7.791, 5.593, 18.521], [0.928, 6.899, 7.201], [2.892, 5.455, 8.778], [7.207, 5.324, 6.263], [4.27, 1.801, 10.596], [0.221, 2.133, 12.757], [1.38, 4.512, 10.653], [3.982, 5.127, 11.217], [7.803, 0.632, 14.05], [1.136, -0.13, 22.288], [9.88, 7.975, 24.298], [4.56, 3.328, 18.534], [4.618, 0.351, 16.133], [2.883, 1.286, 22.771], [6.912, 8.402, 17.132], [8.116, 2.823, 19.418], [6.385, -0.084, 24.243], [0.764, 8.354, 19.543], [9.881, 6.535, 22.774], [0.013, -0.1, 18.172], [1.499, 10.103, 15.828], [6.604, 7.209, 18.72], [4.632, 7.649, 22.484], [2.968, 9.01, 20.692], [9.732, 1.844, 18.901], [9.769, 3.16, 17.221], [4.633, 9.122, 23.873], [8.144, 5.121, 22.289], [2.883, -0.083, 24.244], [8.13, 7.647, 22.487], [4.584, 4.874, 20.111], [10.188, 0.96, 20.613], [7.39, 9.271, 12.863], [6.379, 7.975, 24.301], [4.632, 2.401, 22.481], [6.384, 5.166, 24.243], [4.633, 3.872, 23.872], [1.034, 5.008, 20.198], [6.108, 1.049, 20.548], [9.886, 5.166, 24.248], [2.883, 5.167, 24.246], [2.884, 7.977, 24.299], [8.144, -0.131, 22.289], [1.135, 5.119, 22.289], [9.885, -0.085, 24.246], [8.481, 9.522, 17.237], [6.422, 6.286, 20.638], [8.133, 2.398, 22.486], [4.137, 9.025, 15.784], [4.693, 6.226, 18.604], [6.841, 3.291, 17.016], [1.132, 7.648, 22.488], [2.077, 4.432, 17.296], [1.349, -0.193, 20.231], [2.881, 6.537, 22.773], [6.38, 6.536, 22.774], [1.133, 9.122, 23.874], [3.383, 2.179, 16.41], [8.607, 8.166, 19.059], [2.666, 3.894, 19.869], [4.638, -0.126, 22.288], [9.885, 2.725, 24.296], [8.133, 9.121, 23.873], [6.381, 2.726, 24.297], [1.136, 2.398, 22.484], [1.135, 3.871, 23.873], [6.334, 2.138, 18.859], [2.885, 2.726, 24.298], [8.036, 0.778, 18.098], [3.279, 7.736, 19.155], [6.382, 1.288, 22.773], [9.809, 6.394, 20.663], [1.424, 1.994, 18.509], [8.136, 3.871, 23.873], [4.52, -0.118, 20.146], [8.425, 2.507, 14.867], [8.032, 4.662, 20.229], [9.884, 1.285, 22.772], [4.634, 5.122, 22.287], [2.901, 1.07, 20.604], [0.183, 6.084, 18.486], [4.712, 9.323, 12.889], [0.125, 6.169, 16.385], [10.152, 3.718, 20.086], [9.024, 10.037, 15.328], [0.254, 7.697, 14.378], [1.154, 2.38, 14.027], [10.175, 8.19, 16.97], [2.172, 7.612, 17.319], [0.293, 9.729, 14.074], [6.19, 3.743, 20.332], [2.856, 6.312, 20.543], [3.918, 1.044, 14.122], [2.232, 9.652, 13.265], [2.77, 3.045, 17.996], [4.095, 4.538, 13.89], [8.72, 5.313, 15.773], [4.996, 0.669, 18.142], [2.613, 9.882, 18.406], [1.257, 9.228, 17.31], [3.004, 2.976, 14.443], [7.248, 1.869, 12.627], [8.383, 3.625, 16.226], [3.591, 7.965, 14.173], [6.398, 0.53, 15.425], [6.234, 8.204, 12.031]]}, "run_times": ["melt and quench of 2 cells with the learned potential PET-MAD, 64 runs (170 atoms): 1,964 to 9,350 s each on 4 vCPUs (AMD EPYC, Intel Xeon).", "r²SCAN relaxation, 128 runs (170 atoms): 116 to 1,309 s each on 16 vCPUs (AMD EPYC, Intel Xeon).", "HSE06 single point, 4 runs (170 atoms): 805 to 995 s each on 16 vCPUs (Intel Xeon)."]}